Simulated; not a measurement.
{"material": "amorphous C₅₅H₄₅ at 2.090 g/cm³", "family": "covalent amorphous films", "design": {"base": "C", "second": "H", "second_percent": 45, "third": null, "third_percent": 0, "fourth": null, "fourth_percent": 0, "packing": 88}, "nominal_atomic_percent": {"C": 55.0, "H": 45.0}, "method": "One cell of this glass, which learned potentials quenched from the melt and DFT then relaxed. One cell's values scatter about the glass's. Springs hindered gas molecules from forming while it was hot, and where there is Si they also hinder any O from bonding to C or H. The density is an input. So fast a quench leaves far more dangling bonds than a real film has, and the composition may really crystallise or unmix. VASP then calculated the cells in r²SCAN+rVV10 at one k-point, without spin. A cell counts as relaxed if no force is over 0.15 eV/Å. A learned potential proposes how the ions follow a strain or a field, and directions in which it slides are pinned. That can leave one cell's modulus a fifth too high. The moduli are Voigt's averages, an upper bound. Neighbours are counted within 0.4 Å of the sum of their covalent radii but not across four-membered rings, and their means are over the atoms other than hydrogen. The mean bond length averages each kind of bond's median, and leaves out bonds to hydrogen. The formation energy is from the elements' crystals and molecules, whose runs had their own cutoff and k-meshes, with no correction. The electrons' responses are plain r²SCAN's. The spectrum is of independent electrons on a finer mesh, with the empty bands raised by HSE06's shift. The index is at 633 nm, from ε∞ in a finite field, with that spectrum's dispersion. A defect's absorption can pull a cell's index below √ε∞.", "check_against_measurements": {"summary": "Against measurements on deposited films, at their measured densities, this method's mean error, and its root-mean-square error in a change, were: Young's modulus 15% high and 31% (9 cases, and 4 with no value); index 31% high and 76% (10 cases, and 7 with no value); dielectric constant κ 4% low and 23% (13 cases, and 1 with no value). Over amorphous materials of all sorts, they were 1% high and 2% for 50 bond lengths, and 1% high and 13% for 53 coordination numbers. The index did no better than predicting no change. No formation energy or thermal conductivity was compared.", "properties": {"Young's modulus": {"bar": "missed, with an error in a change of 31%, against a bar of 22% and 143% for predicting no change", "least_change_taken_as_resolved": "37%"}, "dielectric constant κ": {"bar": "missed, with an error in a change of 23%, against a bar of 15% and 40% for predicting no change", "least_change_taken_as_resolved": "27%"}, "mean bond length": {"bar": "missed, with an error in a change of 2.7% among films, against a bar of 2% and 22% for predicting no change", "least_change_taken_as_resolved": "4%"}, "mean coordination number": {"bar": "missed, with an error in a change of 13% (15% among films), against a bar of 10% and 69% for predicting no change", "least_change_taken_as_resolved": "17%"}}, "failed": {"refractive index": "an error in a change of 76%, against a bar of 3.5% and 18% for predicting no change"}}, "atoms_in_the_cell": {"C": 80, "H": 66}, "density_g_per_cm3": 2.09, "youngs_modulus_gpa": 210.211, "mean_coordination": 3.525, "mean_bond_length_angstrom": 1.485, "formation_energy_ev_per_atom": 0.171, "pressure_gpa": 16.063, "bulk_modulus_gpa": 168.976, "shear_modulus_gpa": 81.309, "failures": [], "structure_from_the_learned_potential": {"cubic_cell_side_angstrom": 9.346, "positions_angstrom": {"C": [[7.936, 0.38, 4.755], [3.646, 7.485, 9.202], [2.083, 2.32, 9.236], [7.491, 0.597, 2.185], [8.598, 7.975, 8.132], [8.226, 3.609, 2.903], [2.602, 5.242, 5.064], [1.439, 8.612, 7.544], [0.802, 1.814, 9.224], [8.197, 2.746, 1.796], [1.202, 6.985, 0.117], [9.243, 0.799, 4.574], [4.671, 6.092, 4.103], [3.738, 4.058, 8.61], [0.112, 0.906, 0.769], [7.511, 2.24, 7.101], [6.733, 4.312, 6.38], [7.428, 4.837, 2.802], [3.128, 0.646, 6.444], [4.853, 2.173, 2.418], [8.58, 8.784, 6.878], [0.943, 3.499, 6.2], [4.768, 2.303, 5.515], [6.514, 1.853, 7.967], [2.263, 6.456, 5.734], [5.166, 9.219, 8.36], [5.167, 1.247, 7.72], [5.642, 8.237, 3.974], [0.542, 9.198, 6.638], [0.787, 6.617, 5.757], [0.379, 7.829, 2.739], [3.152, 5.963, 1.487], [2.069, 3.89, 5.312], [6.663, 0.804, 0.897], [0.304, 6.097, 0.927], [0.119, 1.736, 3.462], [3.159, 7.351, 6.3], [8.291, 6.043, 3.086], [5.641, 9.184, 0.454], [8.897, 3.629, 5.386], [5.703, 0.21, 3.651], [8.761, 1.44, 2.074], [2.576, 6.88, 0.467], [3.726, 8.687, 8.397], [8.857, 6.875, 1.962], [4.689, 0.816, 2.949], [1.336, 4.206, 7.607], [6.99, 0.854, 3.681], [4.446, 5.836, 1.225], [6.914, 1.852, 0.031], [7.621, 9.015, 5.925], [0.73, 7.824, 8.462], [3.512, 5.182, 3.918], [4.516, 7.509, 3.733], [1.977, 3.967, 2.344], [2.364, 3.461, 8.459], [9.324, 4.596, 8.154], [0.9, 0.493, 5.462], [2.867, 8.614, 7.132], [4.518, 3.666, 0.507], [5.951, 7.772, 0.793], [2.63, 0.628, 1.653], [8.892, 3.059, 3.962], [4.578, 7.019, 6.39], [3.615, 0.06, 2.581], [4.6, 1.06, 6.327], [4.172, 2.49, 1.137], [6.731, 5.023, 1.453], [7.618, 3.328, 6.16], [9.015, 4.872, 0.234], [2.334, 0.667, 5.174], [5.247, 4.637, 1.436], [3.491, 8.107, 3.046], [7.519, 4.439, 0.324], [6.588, 5.685, 5.886], [5.104, 5.909, 5.564], [7.558, 2.982, 0.625], [2.573, 5.307, 2.682], [3.039, 1.775, 0.814], [4.895, 6.819, 0.253]], "H": [[1.022, 8.442, 2.147], [7.784, 6.758, 3.728], [6.508, 7.754, 4.383], [1.046, 2.433, 6.395], [2.277, 9.159, 1.03], [0.996, 7.301, 3.449], [0.167, 4.063, 0.751], [5.479, 5.754, 3.47], [8.92, 5.365, 7.504], [7.252, 5.934, 5.076], [8.493, 1.925, 7.415], [0.351, 5.788, 5.249], [9.148, 5.698, 3.648], [1.864, 5.125, 7.358], [8.086, 7.013, 8.051], [4.594, 5.008, 5.91], [6.859, 6.365, 6.704], [2.024, 3.362, 4.372], [6.888, 7.513, 0.331], [2.645, 9.157, 4.579], [2.673, 1.366, 7.134], [1.891, 3.877, 1.275], [0.601, 9.319, 0.948], [3.212, 0.153, 8.912], [3.637, 5.139, 8.502], [5.894, 2.463, 2.362], [5.136, 0.273, 5.82], [2.599, 3.146, 2.667], [6.678, 4.733, 3.588], [2.522, 1.533, 4.556], [5.844, 8.587, 7.793], [7.002, 4.665, 8.738], [5.773, 2.414, 5.146], [6.905, 1.93, 3.792], [1.763, 0.915, 2.235], [9.107, 8.458, 3.355], [6.625, 8.675, 6.106], [5.367, 6.283, 8.761], [0.491, 7.503, 5.222], [1.182, 1.87, 3.3], [0.382, 6.661, 6.747], [0.999, 3.871, 2.774], [7.706, 8.882, 2.194], [4.438, 1.824, 8.282], [8.686, 3.761, 7.946], [2.933, 3.431, 5.802], [0.18, 2.272, 8.489], [8.086, 8.505, 8.932], [4.567, 3.173, 6.125], [1.765, 5.925, 3.051], [4.424, 2.861, 3.147], [8.606, 0.622, 0.172], [1.006, 5.589, 1.546], [2.601, 7.579, 2.826], [6.753, 6.083, 1.314], [8.088, 7.449, 1.474], [8.75, 4.683, 5.199], [4.342, 3.787, 7.728], [6.036, 7.659, 1.867], [4.808, 6.779, 7.418], [5.145, 7.916, 6.185], [5.994, 4.063, 7.129], [5.057, 4.241, 2.418], [4.748, 0.062, 1.025], [4.092, 2.319, 4.685], [3.933, 4.178, 3.893]]}}, "structure_relaxed_by_dft": {"cubic_cell_side_angstrom": 9.346, "positions_angstrom": {"C": [[7.93, 0.395, 4.755], [3.644, 7.521, 9.223], [2.106, 2.255, 9.191], [7.537, 0.607, 2.205], [8.568, 7.975, 8.137], [8.252, 3.598, 2.873], [2.564, 5.291, 5.067], [1.416, 8.721, 7.635], [0.872, 1.611, 9.129], [8.248, 2.736, 1.761], [1.183, 7.006, 0.135], [9.24, 0.805, 4.583], [4.674, 6.099, 4.098], [3.754, 4.032, 8.564], [0.135, 0.814, 0.781], [7.503, 2.286, 7.094], [6.729, 4.355, 6.383], [7.43, 4.816, 2.808], [3.119, 0.679, 6.454], [4.878, 2.178, 2.397], [8.559, 8.79, 6.877], [0.905, 3.516, 6.179], [4.732, 2.328, 5.495], [6.528, 1.846, 7.941], [2.236, 6.497, 5.779], [5.199, 9.226, 8.343], [5.175, 1.259, 7.703], [5.661, 8.245, 3.962], [0.512, 9.235, 6.665], [0.757, 6.617, 5.856], [0.405, 7.798, 2.796], [3.147, 5.975, 1.482], [2.04, 3.921, 5.301], [6.69, 0.794, 0.883], [0.298, 6.099, 0.938], [0.152, 1.729, 3.468], [3.124, 7.399, 6.333], [8.283, 6.028, 3.113], [5.668, 9.177, 0.44], [8.867, 3.648, 5.357], [5.714, 0.219, 3.64], [8.816, 1.418, 2.065], [2.56, 6.901, 0.479], [3.743, 8.715, 8.412], [8.873, 6.862, 1.997], [4.693, 0.828, 2.947], [1.311, 4.187, 7.596], [7.002, 0.863, 3.666], [4.447, 5.839, 1.208], [6.954, 1.816, 0.007], [7.605, 9.015, 5.913], [0.705, 7.857, 8.496], [3.496, 5.203, 3.925], [4.531, 7.515, 3.732], [2.017, 3.944, 2.283], [2.36, 3.412, 8.422], [9.309, 4.564, 8.165], [0.884, 0.506, 5.489], [2.85, 8.666, 7.176], [4.523, 3.652, 0.489], [5.968, 7.761, 0.791], [2.628, 0.612, 1.66], [8.897, 3.054, 3.939], [4.56, 7.066, 6.376], [3.613, 0.07, 2.601], [4.592, 1.082, 6.312], [4.188, 2.482, 1.119], [6.727, 5.012, 1.465], [7.59, 3.352, 6.129], [9.009, 4.872, 0.244], [2.316, 0.684, 5.192], [5.237, 4.644, 1.431], [3.497, 8.118, 3.071], [7.513, 4.431, 0.329], [6.584, 5.735, 5.905], [5.092, 5.936, 5.566], [7.599, 2.958, 0.598], [2.571, 5.294, 2.668], [3.064, 1.729, 0.773], [4.893, 6.833, 0.251]], "H": [[1.084, 8.39, 2.216], [7.744, 6.75, 3.724], [6.531, 7.763, 4.364], [1.011, 2.447, 6.348], [2.29, 9.126, 1.054], [0.987, 7.261, 3.532], [0.16, 4.067, 0.763], [5.478, 5.753, 3.464], [8.866, 5.303, 7.501], [7.259, 5.997, 5.103], [8.492, 2.069, 7.465], [0.326, 5.738, 5.426], [9.128, 5.699, 3.711], [1.839, 5.11, 7.366], [8.094, 6.993, 8.038], [4.59, 5.033, 5.92], [6.833, 6.419, 6.729], [2.024, 3.398, 4.35], [6.904, 7.479, 0.335], [2.622, 9.18, 4.584], [2.682, 1.43, 7.127], [1.972, 3.874, 1.202], [0.569, 9.201, 0.99], [3.3, 0.231, 8.955], [3.655, 5.113, 8.443], [5.931, 2.438, 2.311], [5.123, 0.302, 5.781], [2.637, 3.13, 2.63], [6.694, 4.692, 3.61], [2.493, 1.562, 4.582], [5.866, 8.582, 7.771], [6.988, 4.665, 8.743], [5.727, 2.437, 5.089], [6.91, 1.942, 3.782], [1.765, 0.931, 2.225], [9.13, 8.457, 3.381], [6.611, 8.651, 6.072], [5.337, 6.312, 8.732], [0.396, 7.456, 5.28], [1.219, 1.872, 3.34], [0.404, 6.697, 6.867], [1.022, 3.816, 2.668], [7.765, 8.891, 2.183], [4.449, 1.834, 8.267], [8.695, 3.695, 8.009], [2.897, 3.468, 5.822], [0.252, 1.986, 8.339], [8.014, 8.494, 8.914], [4.558, 3.209, 6.102], [1.737, 5.889, 3.022], [4.502, 2.885, 3.14], [8.61, 0.542, 0.216], [1.007, 5.578, 1.536], [2.609, 7.577, 2.86], [6.759, 6.071, 1.326], [8.106, 7.45, 1.513], [8.713, 4.695, 5.134], [4.376, 3.727, 7.709], [6.051, 7.666, 1.868], [4.828, 6.855, 7.401], [5.117, 7.958, 6.122], [5.994, 4.123, 7.147], [5.005, 4.265, 2.414], [4.777, 0.07, 1.008], [4.029, 2.328, 4.682], [3.914, 4.195, 3.946]]}}, "run_times": ["melt and quenches on learned NEPs in LAMMPS, and an anneal on PET-MAD-S 1.6, 6 runs (146 to 147 atoms): 6,718 to 10,840 s each on 4 vCPUs (AMD EPYC, Intel Xeon).", "r²SCAN+rVV10 relaxation in VASP, 6 runs (146 to 147 atoms): 303 to 1,554 s each on 16 vCPUs (AMD EPYC, Intel Xeon).", "r²SCAN response to a field in VASP, with no result: 2,896 s on 16 vCPUs (AMD EPYC).", "r²SCAN+rVV10 elastic constants in VASP, 6 runs (146 to 147 atoms): 657 to 974 s each on 16 vCPUs (AMD EPYC).", "HSE06 levels in VASP, 4 runs (146 to 147 atoms): 58 to 349 s each on 16 vCPUs (AMD EPYC, Intel Xeon).", "r²SCAN optical spectrum in VASP, 4 runs (146 to 147 atoms): 245 to 394 s each on 16 vCPUs (AMD EPYC, Intel Xeon).", "r²SCAN response to a field in VASP, 3 runs (146 to 147 atoms): 800 to 2,838 s each on 16 vCPUs (AMD EPYC).", "a step, with no result: 2,430 s on 16 vCPUs (Intel Xeon).", "r²SCAN+rVV10 force constants in VASP, 3 runs (146 to 147 atoms): 452 to 676 s each on 16 vCPUs (AMD EPYC)."]}